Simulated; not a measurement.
{"formula": "Sr3Fe3SbSi2O14", "space_group": "P321", "property": "infrared spectrum", "method": {"name": "r²SCAN+U (U = 2.5 eV on Fe), from the harmonic vibrations at Γ and the Born charges, with those charges from Berry phases, and with the electronic permittivity in HSE06", "program": "dft", "known_error": "In our tests of r²SCAN on 200 measured infrared and Raman lines of 41 crystals, half of the frequencies were within 1.6% and nine in ten within 7%, soft ones worst, but no intensity was compared with a measurement; none of those tests was on a magnet."}, "notes": ["In our tests HSE06's electronic permittivity was 5% below the measured one in MnO, and 7 to 25% below PBEsol+U's in four oxides.", "By symmetry, the optical modes are 10A1, seen in Raman spectra alone; 12A2, seen in infrared spectra alone; and 22E, seen in both Raman and infrared spectra.", "The magnetic order has less symmetry than the atoms, and the modes are averaged over its domains, so any splitting that it causes is left out.", "The lines are at their harmonic, transverse frequencies. Stability away from Γ wasn't calculated. Intensities are areas, averaged over directions and for a mole of the formula as it's written. A relative one has the largest as 100, and is null where symmetry forbids the line. Brackets give the direction of the field that is absorbed. Only the main shares of the kinetic energy are given. A line with no motion named may still stretch bonds.", "The values leave out spin–orbit coupling.", "The remaining notes are on the crystal's structure and ground state.", "In our tests on oxides, the gap in r²SCAN with a U missed measured ones by 0.5 eV on average, and was about as often too wide as too narrow.", "r²SCAN+U can choose the wrong magnetic order, or give one to a crystal that really has none."], "caution": "Some of these results are doubtful; see the notes after them.", "structure": {"cell": {"a": 8.329, "c": 5.166}, "sites": [["Sr", "3e", 0.4324, 0, 0], ["Fe", "3f", 0.7515, 0, 0.5], ["Sb", "1a", 0, 0, 0], ["Si", "2d", "1/3", "2/3", 0.4628], ["O", "2d", "1/3", "2/3", 0.7726], ["O", "6g", 0.0888, 0.2201, 0.7731], ["O", "6g", 0.168, 0.6932, 0.3315]], "relaxed_in": "r²SCAN+U (U = 2.5 eV on Fe)", "starting_structure": "a calculated one from the Materials Cloud three-dimensional crystals database, as copied in the data set Massive Atomic Diversity"}, "values": {"infrared_active_lines": 34, "strongest_line_cm-1": 852, "its_intensity_km_per_mol": 2755, "total_intensity_km_per_mol": 16616, "highest_polar_longitudinal_frequency_cm-1": 1016, "lines": [{"frequency_cm-1": 39, "symmetry": "A2 (∥ c)", "relative_intensity": 8, "raman_active": false, "kinetic_energy": "O 72%, Sr 23%"}, {"frequency_cm-1": 74, "symmetry": "A2 (∥ c)", "relative_intensity": 1, "raman_active": false, "kinetic_energy": "O 64%, Sb 16%"}, {"frequency_cm-1": 79, "symmetry": "E (⊥ c)", "relative_intensity": 7, "raman_active": true, "kinetic_energy": "Sr 37%, O 36%, Fe 23%"}, {"frequency_cm-1": 100, "symmetry": "E (⊥ c)", "relative_intensity": 5, "raman_active": true, "kinetic_energy": "Sr 48%, Fe 20%, O 19%"}, {"frequency_cm-1": 111, "symmetry": "E (⊥ c)", "relative_intensity": 1, "raman_active": true, "kinetic_energy": "Sr 63%, O 21%"}, {"frequency_cm-1": 123, "symmetry": "A1", "relative_intensity": null, "raman_active": true, "kinetic_energy": "Sr 83%"}, {"frequency_cm-1": 126, "symmetry": "A2 (∥ c)", "relative_intensity": 1, "raman_active": false, "kinetic_energy": "Sr 76%"}, {"frequency_cm-1": 135, "symmetry": "E (⊥ c)", "relative_intensity": 0, "raman_active": true, "kinetic_energy": "O 31%, Sr 26%, Fe 20%"}, {"frequency_cm-1": 144, "symmetry": "E (⊥ c)", "relative_intensity": 13, "raman_active": true, "kinetic_energy": "Sr 50%, O 32%"}, {"frequency_cm-1": 163, "symmetry": "A2 (∥ c)", "relative_intensity": 0, "raman_active": false, "kinetic_energy": "Sr 35%, O 32%, Fe 22%"}, {"frequency_cm-1": 183, "symmetry": "E (⊥ c)", "relative_intensity": 19, "raman_active": true, "kinetic_energy": "O 69%"}, {"frequency_cm-1": 186, "symmetry": "A1", "relative_intensity": null, "raman_active": true, "kinetic_energy": "O 73%, Si 21%", "motion": "shifts SiO₄ groups"}, {"frequency_cm-1": 188, "symmetry": "E (⊥ c)", "relative_intensity": 5, "raman_active": true, "kinetic_energy": "O 54%, Sr 27%"}, {"frequency_cm-1": 195, "symmetry": "A1", "relative_intensity": null, "raman_active": true, "kinetic_energy": "O 52%, Fe 39%"}, {"frequency_cm-1": 224, "symmetry": "A1", "relative_intensity": null, "raman_active": true, "kinetic_energy": "O 86%"}, {"frequency_cm-1": 237, "symmetry": "E (⊥ c)", "relative_intensity": 3, "raman_active": true, "kinetic_energy": "Fe 58%, O 40%"}, {"frequency_cm-1": 242, "symmetry": "A2 (∥ c)", "relative_intensity": 2, "raman_active": false, "kinetic_energy": "O 44%, Fe 34%, Sr 20%"}, {"frequency_cm-1": 251, "symmetry": "A2 (∥ c)", "relative_intensity": 19, "raman_active": false, "kinetic_energy": "O 35%, Fe 32%, Si 21%"}, {"frequency_cm-1": 258, "symmetry": "E (⊥ c)", "relative_intensity": 0, "raman_active": true, "kinetic_energy": "O 58%, Fe 38%"}, {"frequency_cm-1": 285, "symmetry": "E (⊥ c)", "relative_intensity": 16, "raman_active": true, "kinetic_energy": "O 82%"}, {"frequency_cm-1": 304, "symmetry": "E (⊥ c)", "relative_intensity": 0, "raman_active": true, "kinetic_energy": "O 74%"}, {"frequency_cm-1": 323, "symmetry": "A2 (∥ c)", "relative_intensity": 14, "raman_active": false, "kinetic_energy": "Sb 41%, O 30%, Fe 26%"}, {"frequency_cm-1": 323, "symmetry": "E (⊥ c)", "relative_intensity": 8, "raman_active": true, "kinetic_energy": "O 79%"}, {"frequency_cm-1": 335, "symmetry": "A1", "relative_intensity": null, "raman_active": true, "kinetic_energy": "O 53%, Fe 42%"}, {"frequency_cm-1": 429, "symmetry": "E (⊥ c)", "relative_intensity": 63, "raman_active": true, "kinetic_energy": "O 84%", "motion": "bends SiO₄ groups"}, {"frequency_cm-1": 437, "symmetry": "E (⊥ c)", "relative_intensity": 1, "raman_active": true, "kinetic_energy": "O 92%", "motion": "bends SiO₄ groups"}, {"frequency_cm-1": 480, "symmetry": "E (⊥ c)", "relative_intensity": 1, "raman_active": true, "kinetic_energy": "O 94%"}, {"frequency_cm-1": 519, "symmetry": "E (⊥ c)", "relative_intensity": 35, "raman_active": true, "kinetic_energy": "O 73%"}, {"frequency_cm-1": 527, "symmetry": "A2 (∥ c)", "relative_intensity": 10, "raman_active": false, "kinetic_energy": "O 73%, Fe 21%", "motion": "stretches Fe–O"}, {"frequency_cm-1": 538, "symmetry": "E (⊥ c)", "relative_intensity": 0, "raman_active": true, "kinetic_energy": "O 58%, Si 29%", "motion": "bends SiO₄ groups"}, {"frequency_cm-1": 539, "symmetry": "A1", "relative_intensity": null, "raman_active": true, "kinetic_energy": "O 98%"}, {"frequency_cm-1": 580, "symmetry": "E (⊥ c)", "relative_intensity": 0, "raman_active": true, "kinetic_energy": "O 73%"}, {"frequency_cm-1": 588, "symmetry": "A2 (∥ c)", "relative_intensity": 29, "raman_active": false, "kinetic_energy": "O 75%, Si 16%", "motion": "bends SiO₄ groups"}, {"frequency_cm-1": 591, "symmetry": "A1", "relative_intensity": null, "raman_active": true, "kinetic_energy": "O 79%, Si 17%", "motion": "bends SiO₄ groups"}, {"frequency_cm-1": 623, "symmetry": "A2 (∥ c)", "relative_intensity": 76, "raman_active": false, "kinetic_energy": "O 87%", "motion": "stretches Sb–O and Fe–O"}, {"frequency_cm-1": 628, "symmetry": "E (⊥ c)", "relative_intensity": 71, "raman_active": true, "kinetic_energy": "O 85%", "motion": "stretches Fe–O"}, {"frequency_cm-1": 691, "symmetry": "E (⊥ c)", "relative_intensity": 4, "raman_active": true, "kinetic_energy": "O 91%", "motion": "stretches Fe–O"}, {"frequency_cm-1": 740, "symmetry": "A1", "relative_intensity": null, "raman_active": true, "kinetic_energy": "O 97%", "motion": "stretches Sb–O and Fe–O"}, {"frequency_cm-1": 852, "symmetry": "E (⊥ c)", "relative_intensity": 100, "raman_active": true, "kinetic_energy": "O 63%, Si 37%", "motion": "stretches Si–O antisymmetrically"}, {"frequency_cm-1": 878, "symmetry": "A2 (∥ c)", "relative_intensity": 4, "raman_active": false, "kinetic_energy": "O 97%", "motion": "stretches Si–O symmetrically"}, {"frequency_cm-1": 883, "symmetry": "A1", "relative_intensity": null, "raman_active": true, "kinetic_energy": "O 98%", "motion": "stretches Si–O symmetrically"}, {"frequency_cm-1": 910, "symmetry": "E (⊥ c)", "relative_intensity": 49, "raman_active": true, "kinetic_energy": "O 66%, Si 34%", "motion": "stretches Si–O antisymmetrically"}, {"frequency_cm-1": 979, "symmetry": "A2 (∥ c)", "relative_intensity": 38, "raman_active": false, "kinetic_energy": "O 55%, Si 45%", "motion": "stretches Si–O antisymmetrically"}, {"frequency_cm-1": 987, "symmetry": "A1", "relative_intensity": null, "raman_active": true, "kinetic_energy": "O 57%, Si 43%", "motion": "stretches Si–O antisymmetrically"}]}, "ground_state": {"method": "r²SCAN+U", "program": "dft", "energy_above_hull_meV_per_atom": 0, "magnetic_order": "ferrimagnetic", "kind_of_order_is_decided_in_this_method": false}, "notes_on_the_results": {"notes": ["The Born charges, as means over directions and each element's atoms, are 2.59 for Sr, 3.04 for Fe, 4.70 for Sb, 3.30 for Si and −2.01 for O.", "The polar mode at 39 cm⁻¹ is so soft that a small error in the forces would move it far.", "The remaining notes are on the crystal's structure and ground state.", "The magnetic order is undecided, since most of the net moment is that of Fe spins, alone or in chains or layers, on which the other spins' couplings largely cancel, and no order was obtained that differs only in that these alternate.", "A non-collinear magnetic order, of which none was calculated, is likely to be lower."]}, "run_times": {"this_property": ["r²SCAN+U finite-difference Γ-point phonons with their ground state (23 atoms, 36 k-points, spin-polarised): 24 min on 16 vCPUs (AMD EPYC).", "r²SCAN+U single point with Berry-phase polarisation, 70 runs (23 atoms, 45 k-points, spin-polarised): 53 s to 1.9 min each on 16 vCPUs, summing to 92 min.", "HSE06 single point (23 atoms, 9 k-points, spin-polarised): 26 s on 16 vCPUs (AMD EPYC).", "HSE06 DFPT permittivity and Born charges with their ground state (23 atoms, 9 k-points, spin-polarised): 7.3 min on 16 vCPUs (AMD EPYC).", "Together these used 33 vCPU-hours."]}}